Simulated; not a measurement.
{"formula": "Li4TaVO6", "space_group": "C2", "property": "refractive index and optical absorption", "method": {"name": "r²SCAN+U by independent particles, moved to HSE06's gap, without excitons, local fields, phonons or spin–orbit coupling", "program": "dft", "known_error": "We have no test on magnets, and in our tests on 54 other crystals with direct gaps over 1.2 eV, it missed the refractive index measured below the gap by 3% on average."}, "notes": ["In a magnet one shift for all transitions is crude, and those within an ion's own shell, which colour many such crystals, are missing.", "The onsets share the error of HSE06's gap. In our tests on seven magnetic oxides of Ti or V, HSE06's gap was 0.9 to 2.2 eV wider than the measured one.", "The remaining notes are on the crystal's structure and ground state.", "In our tests on oxides, the gap in r²SCAN with a U missed measured ones by 0.5 eV on average, and was about as often too wide as too narrow.", "r²SCAN+U can choose the wrong magnetic order, or give one to a crystal that really has none."], "caution": "Some of these results are doubtful; see the notes after them.", "structure": {"cell": {"a": 5.16, "b": 8.843, "c": 5.142, "beta": 110.22}, "sites": [["Li", "2a", 0, 0, 0], ["Li", "2a", 0, 0.3162, 0], ["Li", "2a", 0, 0.6737, 0], ["Li", "2b", 0, 0.1608, 0.5], ["Ta", "2b", 0, 0.4906, 0.5], ["V", "2b", 0, 0.8307, 0.5], ["O", "4c", 0.2244, 0.6601, 0.7302], ["O", "4c", 0.246, 0.4858, 0.2718], ["O", "4c", 0.2459, 0.3382, 0.738]], "relaxed_in": "r²SCAN+U (U = 1 eV on V)", "starting_structure": "a calculated one from the Open Quantum Materials Database"}, "values": {"refractive_index_at_long_wavelengths": 1.95, "electronic_permittivity": 3.81, "refractive_index_at_589_nm": 1.99, "refractive_index_at_589_nm_by_polarisation": {"along c": 1.91, "nearly perpendicular to the bc plane": 2.02, "at 3° from b": 2.04}, "birefringence_at_long_wavelengths": 0.119, "birefringence_at_589_nm": 0.135, "abbe_number": 33, "onset_of_direct_absorption_at_1_per_μm_eV": 3.18, "onset_above_band_gap_eV": 0.26, "onset_of_direct_absorption_at_10_per_μm_eV": 4.56, "direct_absorption_at_589_nm_per_μm": 0, "efficiency_of_an_ideal_solar_cell_0.5_μm_thick_by_direct_absorption_percent": 1.1}, "ground_state": {"method": "r²SCAN+U", "program": "dft", "energy_above_hull_meV_per_atom": 11, "magnetic_order": "antiferromagnetic"}, "notes_on_the_results": {"notes": ["Every transition is moved up by 1.41 eV, which makes the least direct gap 2.93 eV, as in HSE06. That is also its band gap.", "The transition across r²SCAN+U's least direct gap is forbidden or nearly so: its Kane energy 2|p|²/m is under 0.01 eV. No transition at that point up to 3.0 eV higher has a mean Kane energy of 1 eV.", "Some polarisation reaches 1 per μm at 3.09 eV, but from 3.30 to 4.15 eV none does, and only at 4.37 eV do they all. The first polarisation lies at 13° from b and the last at 27° from c, 81° apart. In between, the strongest absorption falls back to 0.00 per μm, at 3.47 eV.", "Up to 10 eV, the mean ε₂, smoothed by 0.1 eV, has peaks of 0.95 at 4.7 eV, 0.98 at 6.2 eV, 5.4 at 7.5 eV and 4.8 at 8.9 eV.", "Sunlight (AM1.5G) offers 2.3 mA/cm² above the band gap of 2.93 eV, of which a film 500 nm thick on a mirror, with no reflection at its front, absorbs 0.5. With only the radiative loss of a perfect absorber with that gap, a film's efficiency would be 1.1%.", "A weaker band lies below the main absorption, and the onset at 1 per μm may be either's."]}, "run_times": {"this_property": ["HSE06 single point with band energies (24 atoms, 32 k-points, bands at 1 k-point, spin-polarised): 96 s on 16 vCPUs (Intel Xeon).", "r²SCAN+U single point with independent-particle optics (24 atoms, 224 k-points, 150 bands, k·p interpolation between the k-points, spin-polarised): 92 s on 16 vCPUs (AMD EPYC).", "r²SCAN+U single point with independent-particle optics (24 atoms, 224 k-points, 1 k-point for the optics, 52 empty bands, spin-polarised): 4.0 min on 16 vCPUs (Intel Xeon).", "Together these used 1.9 vCPU-hours."]}}